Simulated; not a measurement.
{"formula": "In7Sn3Bi2", "space_group": "P2/m", "property": "plasma frequency and Fermi velocity", "method": {"name": "r²SCAN", "program": "The DFT code and BoltzTraP2 26.3.1", "known_error": "In our tests on 28 metals, its plasma frequencies missed the measured ones by 13% in the median and were mostly too high, most of all in the magnets Fe and FeSn, at 1.7 and 2.6 times the measured."}, "notes": ["The sums over the Fermi surface are at 300 K, without spin–orbit coupling. The plasma frequency is Drude's, unscreened. All electrons are taken to have one mean free path λ, which isn't calculated. Correlations that make electrons heavier are left out.", "The remaining notes are on the crystal's structure and ground state.", "r²SCAN puts grey tin, the reference for Sn, about 0.1 eV per atom too far below white tin, the metal (against the real difference in Mehl et al., arXiv:2010.07168). So a metal's formation energy can be about 0.1 eV too high for each Sn atom, as our fit to measured intermetallics also finds, with a wide scatter. That changes its energy above the hull only where elemental Sn is a competing phase."], "caution": "Some of these results are doubtful; see the notes after them.", "values": {"plasma_frequency_eV": 6.78, "rms_fermi_velocity_1e5_m_per_s": 10.3, "resistivity_times_mean_free_path_1e-16_ohm_m2": 11.9, "lowest_plasma_frequency_eV": 6.65, "highest_plasma_frequency_eV": 6.95, "resistivity_times_mean_free_path_along_best_axis_1e-16_ohm_m2": 11.4, "resistivity_times_mean_free_path_along_worst_axis_1e-16_ohm_m2": 12.5}, "structure": {"cell": {"a": 5.904, "b": 3.243, "c": 17.704, "beta": 87.72}, "sites": [["In", "1a", 0, 0, 0], ["In", "2n", 0.2133, -0.5, 0.8455], ["In", "2m", 0.2848, 0, 0.1558], ["In", "2n", 0.2516, 0.5, 0.4853], ["Sn", "1e", 0.5, 0.5, 0], ["Sn", "2m", 0.2678, 0, 0.3296], ["Bi", "2n", 0.233, 0.5, 0.6691]], "relaxed_in": "r²SCAN", "starting_structure": "a calculated one from the Alexandria database"}, "ground_state": {"method": "r²SCAN", "program": "dft", "energy_above_hull_meV_per_atom": 103, "magnetic_order": "none"}, "notes_on_the_results": {"notes": ["The plasma frequency is 6.95 eV along b, 6.75 at 17° from a and 6.65 at 17° from the normal to the ab plane, with a root mean square of 6.78. On their own k-mesh, these sums have 0.47 states per eV and atom at the Fermi level.", "The resistivity times λ is 11.4 × 10⁻¹⁶ Ω m² along b, 11.9 at 13° from a and 12.5 at 13° from the normal to the ab plane, with a harmonic mean of 11.9.", "A check of the slopes at some points suggests that the interpolation makes the plasma frequency about 3% too low.", "The remaining notes are on the crystal's structure and ground state.", "Started from a learned potential's guess instead, DFT relaxes the crystal into another form, with space group P2/m and 28.37 Å³ per atom, which is 4 meV per atom lower."]}, "run_times": {"this_property": ["r²SCAN single point with band energies, 18 runs (12 atoms, 144 k-points): from 13 s (bands at 66 k-points) to 81 s (bands at 1,653 k-points) on 16 vCPUs (AMD EPYC), summing to 15 min.", "BoltzTraP2, band interpolation and Boltzmann transport, 4 runs (12 atoms): from 14 s (12 bands, 66 irreducible k-points) to 33 s (13 bands, 1,260 irreducible k-points) on 4 vCPUs (AMD EPYC), summing to 85 s.", "BoltzTraP2, band interpolation and Boltzmann transport, 2 runs (12 atoms, 13 bands): 71 s (3,590 irreducible k-points) and 4.6 min (9,918 irreducible k-points) on 32 vCPUs.", "Together these used 7.2 vCPU-hours."]}}